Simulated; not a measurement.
{"film": "amorphous In–Ga–Zn oxide (In:Ga:Zn = 3:1:2)", "defect": "one H in an oxygen vacancy", "series": "Single H atoms in oxygen vacancies in amorphous In–Ga–Zn oxide (In:Ga:Zn = 3:1:2), from site to site", "method": "Plane-wave PAW DFT in our DFT code, at the one k-point (¼, ¼, ¼) and at the film's own fixed lattice. r²SCAN found the structures, with the middle of a smooth cutoff at 330 eV in the searches and then at 540 eV. HSE06, DD-PBE0 and HISS are single points at those structures, at 510 eV. DD-PBE0 has 1/ε∞ = 0.26 of exact exchange, by the film's calculated ε∞, and HISS is a double range-separated hybrid. An even number of electrons was relaxed without spin, and then tested for a lower magnetic state in r²SCAN, but in the hybrids only at saddles with a narrow gap. \"HSE06, relaxed\" is no single point, but has each structure converged again in HSE06. At each charge DFT relaxed starting structures about the site, and for a full shell that stayed there a learned potential proposed more. The lowest form at the site was taken, which needn't be the lowest in the cell. Where hops were searched, it then settled, step by step, into any lower minimum that it reaches with its electrons kept, either over less than 0.2 eV or, if that minimum is no hop away, by a way no higher than its lowest hop. Values are for the settled form unless they say otherwise. Only forms with the H on metal were searched, and a hydroxyl beside trapped electrons may lie lower. Further electrons count as the defect's if a metal within 4.2 Å of the H has a good share of them, so their trap may be a new bond beside it. Some starts at −1 moved metals or an O by 1 to 3 Å to make room for one, and how fast such a form arises is unknown. The learned potential followed up only the first round of those starts, and only where that gave a new or lower form. A formation energy has the Fermi level at the conduction edge, counts O from ½O₂ and H from ½H₂ at rest, and has Kumagai and Oba's correction for a charge's images. A level (q/q′) is the Fermi level at which those charges tie. Levels are counted from the same method's conduction edge in the perfect cell, with its atoms at rest, so a negative one is in the gap and a positive one in the band. That edge is at Γ, from a 2×2×2 mesh. Electrons that spread over more than a quarter of the atoms are the band's, and give no value. Atoms' shares and charges, lengths and harmonic wavenumbers are r²SCAN's. A free energy adds the ideal gas and three modes for each atom that comes or goes, and no other change in the film's vibrations or edges. To see whether the glass itself had relaxed, each full shell's form was undone, with any missing O put back in the best of up to 25 holes. A form one hop away wasn't, and may include such a gain. It's the end of one of the lowest few hops, and others may end lower. In, Ga and Zn count as bonded to O within 2.65, 2.35 and 2.5 Å, and to H within 2.45, 2.2 and 2.25. A bond to O is broken or made if it passes that by 0.15 Å on both sides. Coordinates are in Å from the O, the vacant site, the H or the middle of two H.", "film's_making": "The film is modelled by 7 cubic, periodic and stoichiometric cells of 168 atoms, with no surface and no hydrogen of their own. A learned potential cooled each from a melt, at 10 K/ps from 1,900 to 700 K, at no pressure. 1 more of this film's cells was dropped for beginning to crystallise. r²SCAN relaxed the cells to zero pressure, though a cube keeps a shear stress of about 1 GPa, and aged them: it put a vacancy (neutral, and +2) or a proton at each O, or a hydride beside each metal atom, relaxed, undid that and relaxed again, and kept any form that was over 0.04 eV lower with no O–O or metal–metal bond. A wider search can still find lower ones. A sputtered or ALD film isn't made so, and its structure may differ.", "known_errors": "At 34 sites r²SCAN's search was repeated with twice the effort and another seed. Of their 60 forms, 49 kept their energy within 0.05 eV. Seven came out lower, by up to 0.4 eV (about 30% of r²SCAN's gap), and four higher, by up to 0.75. Forms in five compositions were relaxed again in cells eight times as large, in r²SCAN at the lower cutoff and with no new search. Some bare vacancies then gave their electrons to the band, and fell by 0.4 to 1.5 eV (30% of r²SCAN's gap or more), so the small cell can hold forms that a film wouldn't. They were all three neutral ones whose filled level lay within 0.3 eV of the conduction edge, three of 13 from there to 0.7, and seven of nine at +1 within 0.6, but none of 13 deeper forms. With electrons kept at the defect, 39 levels moved by 0.05 eV (root mean square; 4% of that gap), and 81 formation energies by 0.06, but 20 others, in which more than five atoms move over 0.5 Å, by 0.18 (15%). At the same structures, 16 r²SCAN levels differed in VASP by 0.04 eV, and 40 formation energies by 0.07 (root mean squares; 3 and 5% of the gap). From each method's conduction edge, 29 levels lay on average 0.57 eV higher in r²SCAN than in the RPA with G₀W₀'s edge, and 0.40 higher in HSE06 (19 and 14% of G₀W₀'s gap). DD-PBE0's and HISS's differed from the RPA's by 2 and 5% of it (root mean squares), though their gaps are 17% wider. Those tests were made before starts that rearrange the film were added at −1. With about twice the starts, that form's energy then stayed within 0.05 eV at 11 of 16 sites, fell at two, by up to 0.7 eV (about half of r²SCAN's gap), and rose at three, by up to 0.5. In cells eight times as large, 20 forms with two electrons trapped beside one H were relaxed again too. Five of the nine whose filled level lay over r²SCAN's conduction edge or within 0.3 eV of it gave them to the band, but none of 11 deeper ones. With their electrons kept, their levels moved by 0.05 eV (root mean square; 3% of r²SCAN's gap). ", "lab_check": "We found no measured thermodynamic level or formation energy of this defect in an amorphous film, so those and their trends with composition are unchecked. In crystalline ZnO, r²SCAN makes H on an O site a shallow donor, as is observed. Five of hydrogen's harmonic wavenumbers in crystalline ZnO and In₂O₃ were 5.3% from measured ones in r²SCAN (root mean square, with the stretches' anharmonicity taken out), which just misses our bar of 5%. This defect's two were 8% low and 5% high. HSE06's gap of amorphous InGaZnO₄ is 21% under measured ones, and DD-PBE0's and HISS's are 8 to 9% over.", "cell": {"atoms": "In36 Ga12 Zn24 O96", "side_Å": 12.93, "film's_density_g/cm³": 6.19}, "site": "cell 4, site 73 (In2GaZn), an O that was chosen at random, apart from its cell's others, but its defect then led to a lower form of the cell, in which it needn't be a typical one", "that_O_in_the_perfect_film": {"its_metals_(and_how_many_O_each_has)": "Zn at 1.98 Å (4 O), Ga at 2.01 Å (5 O), In at 2.08 Å (5 O), In at 2.18 Å (6 O)", "Bader_charge_e": -1.3, "electron's_potential_energy_over_the_mean_at_O_eV": -0.51, "atoms_within_3.5_Å_xyz": "O 0.00 0.00 0.00; Zn -0.96 -1.72 -0.17; Ga -0.99 0.84 1.53; In 2.08 0.17 0.06; In -1.16 0.87 -1.62; O -2.46 0.93 0.30; O -0.45 -0.62 2.64; O 0.05 2.36 1.51; O -2.06 -1.14 -1.70; O 0.36 2.58 -1.76; O 2.54 -1.94 -0.09; O 2.43 0.22 2.11; O -0.08 0.20 -3.23; Ga 0.66 3.20 -0.05; O 0.11 -3.30 -0.29; O 2.84 0.27 -1.89"}, "cell's_gap_eV": {"r²SCAN": 1.09, "HSE06": 2.18, "DD-PBE0": 2.97, "HISS": 3.07, "HSE06, relaxed": 2.24}, "calculated_static_permittivity_in_the_correction": 13.9, "charges": [{"charge": "+1", "starting_structures": "28", "hydrogen_is": "H on metal", "hydrogen": [{"nearest_O_Å": 2.747, "its_metals": "In at 1.85 Å (4 O), In at 1.99 Å (5 O)", "Bader_charge_e": -0.47}], "from_the_chosen_site_Å": 0.41, "film's_change": {"furthest_move": "Zn by 1.00 Å", "move_over_0.5_Å": "1 Zn, 3 O and 1 Ga", "bonds_broken": "1 In–O, 3 Ga–O and 1 Zn–O", "bonds_made": "1 In–O, 1 Ga–O and 1 Zn–O"}, "atoms_within_3.5_Å_xyz": "H 0.00 0.00 0.00; In 1.83 0.15 0.21; In -1.36 0.63 -1.31; Ga -1.36 0.75 1.90; O -2.59 0.75 0.53; O -0.22 2.14 1.77; O 0.09 2.37 -1.49; O -0.74 -0.83 2.64; Ga 0.31 3.02 0.22; O 2.53 -1.76 0.23; O 2.49 0.07 -1.85; O -2.39 -1.24 -1.55; O -0.47 0.17 -3.10; O 2.10 0.12 2.34; Zn -1.62 -2.72 -0.59; O 2.13 2.35 0.76; O 0.09 -3.26 -0.12", "H's_wavenumbers_cm⁻¹": [1508, 831, 635], "formation_energy_eV": {"r²SCAN": 2.82, "HSE06": 2.81, "DD-PBE0": 3.15, "HISS": 3.29, "HSE06, relaxed": 2.86}, "of_which_the_images'_correction_in_r²SCAN_eV": 0.04, "a_lower_form_one_hop_away": {"hop": "from H on metal to a hydroxyl", "barrier_in_r²SCAN_eV": 1.19, "formation_energy_eV": {"r²SCAN": 2.21, "HSE06": 2.11, "DD-PBE0": 2.46, "HISS": 2.69}}, "to_add_for_a_free_energy_eV": {"for its O, against 0.2 bar of O₂": {"100 °C": -0.4}, "for its H, against 0.05 bar of H₂": {"100 °C": 0.3}, "note": "Those two gases can't be in equilibrium together. In H₂, water sets a far lower potential for O, which wasn't calculated."}}, {"charge": "0", "starting_structures": "11, of which 9 gave electrons to the conduction band", "hydrogen_is": "H on metal", "hydrogen": [{"nearest_O_Å": 2.652, "its_metals": "Zn at 1.72 Å (3 O), In at 1.94 Å (2 O), In at 2.36 Å (5 O)", "Bader_charge_e": -0.48}], "trapped_electrons": {"of_the_highest_filled_level": "In with 2 O has 41% (and gains 0.66 e)"}, "from_the_chosen_site_Å": 0.37, "film's_change": {"furthest_move": "O by 1.35 Å", "move_over_0.5_Å": "2 O and 1 Zn", "bonds_broken": "3 In–O, 1 Ga–O and 1 Zn–O", "bonds_made": "2 In–O"}, "trapped_electrons'_Kohn–Sham_level_eV": {"r²SCAN": -0.48, "HSE06": -1.05, "DD-PBE0": -1.79, "HISS": -1.66}, "formation_energy_eV": {"r²SCAN": 4.82, "HSE06": 4.59, "DD-PBE0": 4.59, "HISS": 4.74}}, {"charge": "−1", "starting_structures": "119, of which 76 gave electrons to the conduction band and 4 trapped their charge elsewhere in the film", "hydrogen_is": "H on metal", "hydrogen": [{"nearest_O_Å": 2.66, "its_metals": "Zn at 1.66 Å (3 O), In at 2.28 Å (5 O), In at 2.32 Å (2 O)", "Bader_charge_e": -0.5}], "trapped_electrons": {"of_the_highest_filled_level": "In with 2 O has 40% (and gains 1.05 e)"}, "from_the_chosen_site_Å": 0.28, "film's_change": {"furthest_move": "O by 1.48 Å", "move_over_0.5_Å": "2 O", "bonds_broken": "3 In–O, 2 Ga–O and 1 Zn–O", "bonds_made": "2 In–O"}, "atoms_within_3.5_Å_xyz": "H 0.00 0.00 0.00; Zn -0.94 -1.37 -0.07; In -1.19 1.17 -1.55; In 2.22 0.68 0.04; Ga -1.07 1.15 1.74; O -0.46 -0.39 2.59; O -2.35 1.23 0.37; O -2.12 -0.79 -1.59; O 0.20 2.41 1.45; O 0.07 0.36 -2.94; O 0.11 -2.98 -0.30; O 2.58 -1.53 -0.14; O 2.41 0.53 2.22; O 0.14 2.90 -1.62; O -2.53 -2.00 0.98", "H's_wavenumbers_cm⁻¹": [1361, 806, 721], "trapped_electrons'_Kohn–Sham_level_eV": {"r²SCAN": -0.12, "HSE06": -0.65, "DD-PBE0": -1.37, "HISS": -1.11}, "formation_energy_eV": {"r²SCAN": 4.99, "HSE06": 4.47, "DD-PBE0": 4.14, "HISS": 4.3}, "of_which_the_images'_correction_in_r²SCAN_eV": 0.08, "to_add_for_a_free_energy_eV": {"for its O, against 0.2 bar of O₂": {"100 °C": -0.4}, "for its H, against 0.05 bar of H₂": {"100 °C": 0.29}, "note": "Those two gases can't be in equilibrium together. In H₂, water sets a far lower potential for O, which wasn't calculated."}}], "level_(+1/−1)_from_the_conduction_edge_eV": {"r²SCAN": 1.08, "HSE06": 0.83, "DD-PBE0": 0.49, "HISS": 0.5}, "that_level_with_the_lower_forms_one_hop_away_eV": {"r²SCAN": 1.39, "HSE06": 1.18, "DD-PBE0": 0.84, "HISS": 0.81}, "stable_charge_at_the_conduction_edge,_before_any_hop": {"r²SCAN": "+1", "HSE06": "+1", "DD-PBE0": "+1", "HISS": "+1"}, "those_methods_agree_on_it": true, "notes": ["Adding this defect and undoing it lowered the cell by 0.30 eV in r²SCAN, so the search began again from the lower cell, in which the chosen O may have moved, and all values are counted from that.", "At charge 0, in r²SCAN, the highest filled level lies over the conduction edge or within 0.6 eV of it, so in a larger cell the band may take its electrons.", "At charge 0, relaxing in HSE06 led to another structure, with a move of 1.2 Å, so that has no value.", "At charge −1, in r²SCAN, the highest filled level lies over the conduction edge or within 0.3 eV of it, so in a larger cell the band may take its electrons.", "At charge −1, relaxing in HSE06 led to another structure, with a move of 0.8 Å, so that has no value."], "note_on_the_runs": "A run of rough relaxations has up to four, with the time of all and the steps of the longest.", "run_times": ["rough r²SCAN relaxations of a search, in our DFT code, 40 runs (168 atoms): 58 to 823 s each on 8 vCPUs (AMD EPYC, Intel Xeon).", "relaxations with a learned potential, and not DFT, 4 runs (168 atoms): 7 to 9 s each on one shared H100.", "rough r²SCAN relaxations of a search, in our DFT code, 75 runs (168 atoms): 120 to 3,507 s each on 4 vCPUs (AMD EPYC, AMD EPYC 9755, Intel Xeon).", "r²SCAN relaxation and single point, in our DFT code, 8 runs (168 atoms): 194 to 720 s each on 8 vCPUs (AMD EPYC, AMD EPYC 9755).", "single points in HSE06, DD-PBE0, HISS, with the search for lower states, in our DFT code, 3 runs (168 atoms): 53 to 137 s each on one H100.", "HSE06 relaxation and single point, in our DFT code, 3 runs (168 atoms): 33 to 76 s each on one H100.", "single points in HSE06, DD-PBE0, HISS, with the search for lower states, in our DFT code, 2 runs (168 atoms): 38 to 39 s each on one H200.", "HSE06 relaxation and single point, in our DFT code, 2 runs (168 atoms): 22 to 25 s each on one H200.", "r²SCAN force constants by finite differences, in our DFT code, 3 runs (168 atoms): 239 to 297 s each on 8 vCPUs (AMD EPYC, AMD EPYC 9755).", "the molecule O₂ in each method, in our DFT code (2 atoms): 46 s on one H200.", "the molecule H₂ in each method, in our DFT code (2 atoms): 46 s on one H200.", "single points in r²SCAN, HSE06, DD-PBE0, HISS, with the search for lower states, in our DFT code (168 atoms): 128 s on one H200.", "single points in HSE06, with the search for lower states, in our DFT code (168 atoms): 43 s on one H200."]}